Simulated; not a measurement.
{"material": "PdSi on GaSb(110)", "family": "semiconductors under one contact", "design": {"semiconductor": "GaSb", "face": "(110)", "contact": "PdSi"}, "name": "PdSi on GaSb(110)", "semiconductor": "GaSb", "semiconductor_face": "(110)", "contact": "PdSi", "contact_structure": "MnP type", "contact_space_group": "Pnma", "spin": "none, so any magnetic order is left out", "terminating_element": null, "segregated_element": null, "method": "Periodic cells of alternating semiconductor and contact, each with two interfaces and its own orientation of the contact, which takes the strain. The learned potential PET-MAD chose each cell's endings and arrangement. Our DFT code then relaxed all but the semiconductor's middle in r²SCAN (PAW, 480 eV). A barrier joins r²SCAN's Fermi level to the bulk's HSE06 band edges through the electrostatic potential in that middle, with spin–orbit coupling in the valence edge. It and the interface energy are means of the cell's two interfaces. The interface energy is against the bulk semiconductor and the strained contact, whose strain energy is the learned potential's, at the chemical potentials given, which are in the middle of any range that is left free, and against the pure element for any added atoms. That with no reservoir has each cell at the potentials that favour it least, of those that the two crystals allow. A relaxation has settled once its forces are under 0.12 eV/Å and the next step promises under 0.03 eV, or once they are under 0.35 eV/Å and two steps have gained under 0.03 eV.", "check_against_measurements": {"summary": "The calculated electron barriers were compared with 84 published values, for cleanly laid metals and a few silicides on 16 semiconductors, and their difference between two semiconductors under one contact was 0.42 eV off (root mean square), or 0.38 eV without two partly finished cases. Diamond, SiC, GaN and ZnO were then set aside, as their barriers had been 0.6 to 1.2 eV off in separate checks of changing the contact, and on the other eleven it was 0.30 eV off, against 0.58 eV for predicting none, with barriers that were 0.16 eV too low on average, and nearly 0.4 eV on ZnS, ZnTe and CdTe. The difference between two contacts on one III–V crystal was worse than predicting none, and so was that between two nitrides or other such compounds on Si or Ge. On Ge, counting a later comparison, six of the seven contacts that were calculated under 0.35 eV measure 0.49 to 0.60. The ordered alloys, InAs, GaSb, AlSb, AlP, BP, BAs, BeTe, CdSe, the polar faces of CdS, compound contacts on any of these but Si and Ge, hole barriers, interface energies and the effect of changing the face are unchecked.", "properties": {"electron barrier": {"bar": "missed, with an error in a change of 0.42 eV, against a bar of 0.40 and 1.50 for predicting no change, once two partly finished cases are counted", "least_change_taken_as_resolved": "0.45 eV"}}, "failed": {"a barrier's change between two contacts on one III–V crystal": "an error in a change of 0.22 eV, against a bar of 0.40 and 0.17 for predicting no change", "a barrier's change between two nitrides or other such compounds on Si or Ge": "an error in a change of 0.36 eV, against a bar of 0.40 and 0.26 for predicting no change"}}, "notes": ["every interface is clean and at 0 K; the search lets the outer 3 to 4 Å of each crystal mix, which for a reactive metal can take up most or all of the contact, as that may be only 11 Å thick", "the search is short and can miss the lowest arrangement, and the barriers have no image lowering or band bending", "the k-mesh is shifted to leave out the zone's centre, so states at a band's very edge aren't sampled; a negative barrier means that the Fermi level lies in the band, and its size is rough", "VASP supplied the band edges' small steps from the k-mesh to the true extrema, and the spin–orbit shift"], "caution": "Some of these results are doubtful; see the notes after them.", "electron_barrier_eV": 0.32, "hole_barrier_eV": 0.22, "hse06_band_gap_eV": 0.54, "interface_energy_J_per_m2": 0.43, "interface_energy_with_no_reservoir_J_per_m2": 0.92, "values_are": "means over the cells", "cells_without_a_result": 0, "barrier_standard_error_eV": 0.07, "barrier_standard_error_is": "from the 0.14 eV by which such a contact's cells usually scatter", "chemical_potentials_against_the_elements_eV": {"Ga": -0.23, "Sb": -0.23, "Pd": -0.51, "Si": -0.51}, "cells": [{"contact_face": "(110)", "contact_strains_percent": [0.1, -0.9], "area_angstrom2": 79.8, "formula": "Ga42Pd38Sb42Si30", "electron_barrier_eV": 0.4, "hole_barrier_eV": 0.14, "interface_energy_J_per_m2": 0.41, "k_mesh": [4, 2, 1], "largest_force_eV_per_angstrom": 0.099, "relaxation_settled": true, "thickest_mixed_layer_angstrom": 1.6, "contact_atoms": 68, "contact_atoms_over_3.6_angstrom_from_the_semiconductors": 38, "structure_from_the_learned_potential": {"lattice_angstrom": [[0.0, 6.132, 0.0], [-13.008, 0.0, 0.0], [-4.342, -0.012, 42.505]], "species": ["Pd", "Pd", "Pd", "Pd", "Si", "Si", "Si", "Si", "Pd", "Pd", "Pd", "Pd", "Si", "Si", "Si", "Ga", "Pd", "Pd", "Pd", "Pd", "Ga", "Pd", "Ga", "Sb", "Sb", "Sb", "Sb", "Ga", "Sb", "Sb", "Ga", "Ga", "Ga", "Sb", "Ga", "Sb", "Sb", "Ga", "Ga", "Sb", "Sb", "Sb", "Ga", "Ga", "Sb", "Sb", "Sb", "Ga", "Ga", "Ga", "Sb", "Sb", "Sb", "Ga", "Ga", "Ga", "Sb", "Sb", "Sb", "Ga", "Ga", "Ga", "Sb", "Sb", "Sb", "Ga", "Ga", "Ga", "Sb", "Sb", "Sb", "Ga", "Ga", "Ga", "Sb", "Sb", "Sb", "Ga", "Ga", "Ga", "Ga", "Sb", "Sb", "Ga", "Sb", "Ga", "Sb", "Ga", "Sb", "Sb", "Ga", "Ga", "Ga", "Ga", "Sb", "Sb", "Ga", "Sb", "Sb", "Sb", "Ga", "Sb", "Pd", "Ga", "Pd", "Pd", "Pd", "Pd", "Ga", "Si", "Si", "Si", "Pd", "Pd", "Pd", "Pd", "Si", "Si", "Si", "Si", "Pd", "Pd", "Pd", "Pd", "Si", "Si", "Si", "Si", "Pd", "Pd", "Pd", "Pd", "Si", "Si", "Si", "Si", "Pd", "Pd", "Pd", "Pd", "Si", "Si", "Si", "Si", "Pd", "Pd", "Pd", "Pd", "Si", "Si", "Si", "Si"], "cartesian_positions_angstrom": [[-12.87, 3.291, -18.37], [-6.369, 3.282, -18.387], [-9.679, 0.176, -18.346], [-3.147, 0.213, -18.341], [-3.96, 4.01, -17.842], [-10.465, 4.029, -17.729], [-1.455, 4.857, -17.366], [-7.941, 4.879, -17.298], [-8.719, 2.565, -16.987], [-2.222, 2.557, -16.972], [-5.554, 5.599, -17.006], [-12.114, 5.63, -16.879], [-6.338, 1.778, -16.442], [-12.872, 1.853, -16.381], [-3.884, 0.961, -16.01], [-10.211, 0.918, -15.674], [-1.556, 0.268, -15.537], [-4.624, 3.178, -15.545], [-7.88, 0.267, -15.513], [-11.132, 3.327, -15.492], [-2.142, 2.828, -14.352], [-12.216, 1.08, -14.208], [-6.773, 2.909, -14.192], [-3.748, 5.228, -14.18], [-0.034, 4.612, -14.134], [-8.972, 4.416, -14.129], [-10.719, 1.657, -12.072], [-8.753, 6.017, -11.966], [-6.566, 1.458, -11.97], [-2.107, 1.628, -11.901], [-12.896, 0.097, -11.83], [-4.294, 0.158, -11.812], [-6.534, 3.027, -9.805], [-4.36, 4.594, -9.782], [-10.838, 3.056, -9.789], [-8.673, 4.582, -9.742], [-12.979, 4.625, -9.737], [-2.153, 3.14, -9.742], [-4.341, 6.126, -7.601], [-2.17, 1.546, -7.604], [-10.83, 1.538, -7.598], [-6.499, 1.537, -7.596], [-8.664, 6.128, -7.59], [-12.996, 6.155, -7.573], [0.0, 4.599, -5.42], [-8.672, 4.599, -5.42], [-4.336, 4.599, -5.42], [-10.84, 3.066, -5.42], [-6.504, 3.066, -5.42], [-2.168, 3.066, -5.42], [-10.84, 1.533, -3.252], [-6.504, 1.533, -3.252], [-2.168, 1.533, -3.252], [-8.672, 0.0, -3.252], [-4.336, 0.0, -3.252], [0.0, 0.0, -3.252], [-8.672, 4.599, -1.084], [-4.336, 4.599, -1.084], [0.0, 4.599, -1.084], [-6.504, 3.066, -1.084], [-2.168, 3.066, -1.084], [-10.84, 3.066, -1.084], [-6.504, 1.533, 1.084], [-2.168, 1.533, 1.084], [-10.84, 1.533, 1.084], [-4.336, 0.0, 1.084], [0.0, 0.0, 1.084], [-8.672, 0.0, 1.084], [-4.336, 4.599, 3.252], [0.0, 4.599, 3.252], [-8.672, 4.599, 3.252], [-2.168, 3.066, 3.252], [-10.84, 3.066, 3.252], [-6.504, 3.066, 3.252], [-2.168, 1.533, 5.42], [-10.84, 1.533, 5.42], [-6.504, 1.533, 5.42], [0.0, 0.0, 5.42], [-8.672, 0.0, 5.42], [-4.336, 0.0, 5.42], [-10.849, 3.087, 7.574], [-4.338, 4.6, 7.596], [-0.007, 4.602, 7.599], [-2.172, 3.06, 7.59], [-8.669, 4.61, 7.604], [-6.496, 3.058, 7.6], [-10.864, 1.552, 9.739], [-8.683, 0.069, 9.745], [-2.162, 1.514, 9.744], [-6.476, 1.522, 9.778], [0.002, 6.117, 9.793], [-4.301, 6.09, 9.802], [-6.538, 3.214, 11.809], [-10.94, 3.157, 11.829], [-8.723, 4.686, 11.902], [-4.267, 4.516, 11.964], [-2.085, 2.941, 11.972], [-0.113, 4.706, 12.069], [-10.797, 1.54, 14.133], [-1.862, 1.333, 14.13], [-4.066, 5.964, 14.184], [-7.071, 2.163, 14.186], [-11.614, 4.154, 14.2], [-8.687, 5.891, 14.355], [-2.942, 3.324, 15.517], [-6.209, 0.104, 15.545], [-12.704, 0.254, 15.495], [-9.274, 3.324, 15.538], [-0.61, 3.977, 15.671], [-6.946, 4.02, 16.017], [-10.963, 4.91, 16.382], [-4.485, 4.841, 16.438], [-11.722, 2.555, 16.88], [-5.271, 2.527, 17.005], [-8.605, 5.61, 16.976], [-2.106, 5.62, 16.99], [-2.887, 1.802, 17.301], [-9.374, 1.78, 17.369], [-0.363, 0.953, 17.732], [-6.868, 0.933, 17.842], [-7.678, 3.269, 18.344], [-1.15, 3.232, 18.348], [-4.459, 0.207, 18.385], [-10.966, 0.214, 18.371], [-5.257, 4.018, 18.879], [-11.787, 3.994, 18.796], [-2.716, 4.859, 19.268], [-9.261, 4.855, 19.302], [-3.547, 2.538, 19.799], [-10.069, 2.534, 19.783], [-0.339, 5.598, 19.766], [-6.838, 5.594, 19.83], [-1.147, 1.783, 20.29], [-7.651, 1.786, 20.293], [-5.121, 0.95, 20.757], [-11.652, 0.944, 20.735], [-5.935, 3.271, 21.252], [-12.456, 3.268, 21.244], [-2.711, 0.201, 21.264], [-9.232, 0.203, 21.254], [-3.517, 4.011, 21.77], [-10.048, 4.015, 21.748], [-1.015, 4.848, 22.216], [-7.519, 4.853, 22.215], [-1.822, 2.534, 22.742], [-8.328, 2.527, 22.677], [-11.62, 5.603, 22.708], [-5.098, 5.6, 22.724], [-12.456, 1.79, 23.238], [-5.91, 1.788, 23.204], [-3.382, 0.929, 23.711], [-9.909, 0.948, 23.626]]}, "structure_relaxed_in_r2scan": {"lattice_angstrom": [[0.0, 6.132, 0.0], [-13.008, 0.0, 0.0], [-4.259, 0.009, 42.552]], "species": ["Pd", "Pd", "Pd", "Pd", "Si", "Si", "Si", "Si", "Pd", "Pd", "Pd", "Pd", "Si", "Si", "Si", "Ga", "Pd", "Pd", "Pd", "Pd", "Ga", "Pd", "Ga", "Sb", "Sb", "Sb", "Sb", "Ga", "Sb", "Sb", "Ga", "Ga", "Ga", "Sb", "Ga", "Sb", "Sb", "Ga", "Ga", "Sb", "Sb", "Sb", "Ga", "Ga", "Sb", "Sb", "Sb", "Ga", "Ga", "Ga", "Sb", "Sb", "Sb", "Ga", "Ga", "Ga", "Sb", "Sb", "Sb", "Ga", "Ga", "Ga", "Sb", "Sb", "Sb", "Ga", "Ga", "Ga", "Sb", "Sb", "Sb", "Ga", "Ga", "Ga", "Sb", "Sb", "Sb", "Ga", "Ga", "Ga", "Ga", "Sb", "Sb", "Ga", "Sb", "Ga", "Sb", "Ga", "Sb", "Sb", "Ga", "Ga", "Ga", "Ga", "Sb", "Sb", "Ga", "Sb", "Sb", "Sb", "Ga", "Sb", "Pd", "Ga", "Pd", "Pd", "Pd", "Pd", "Ga", "Si", "Si", "Si", "Pd", "Pd", "Pd", "Pd", "Si", "Si", "Si", "Si", "Pd", "Pd", "Pd", "Pd", "Si", "Si", "Si", "Si", "Pd", "Pd", "Pd", "Pd", "Si", "Si", "Si", "Si", "Pd", "Pd", "Pd", "Pd", "Si", "Si", "Si", "Si", "Pd", "Pd", "Pd", "Pd", "Si", "Si", "Si", "Si"], "cartesian_positions_angstrom": [[-12.861, 3.262, -18.379], [-6.325, 3.244, -18.334], [-9.702, 0.135, -18.376], [-3.142, 0.189, -18.33], [-3.94, 3.971, -17.865], [-10.488, 4.01, -17.71], [-1.408, 4.854, -17.396], [-7.918, 4.857, -17.333], [-8.72, 2.562, -17.01], [-2.178, 2.571, -16.942], [-5.519, 5.611, -16.979], [-12.086, 5.63, -16.812], [-6.348, 1.766, -16.402], [-12.85, 1.838, -16.341], [-3.846, 0.972, -16.022], [-10.154, 0.889, -15.73], [-1.552, 0.255, -15.539], [-4.627, 3.181, -15.573], [-7.85, 0.217, -15.529], [-11.1, 3.279, -15.439], [-2.184, 2.838, -14.345], [-12.131, 0.998, -14.174], [-6.781, 2.926, -14.178], [-3.79, 5.248, -14.187], [-0.065, 4.574, -14.142], [-8.963, 4.439, -14.08], [-10.721, 1.661, -12.036], [-8.766, 6.005, -11.923], [-6.596, 1.47, -11.952], [-2.142, 1.643, -11.899], [-12.947, 0.11, -11.86], [-4.323, 0.158, -11.801], [-6.546, 3.032, -9.791], [-4.373, 4.596, -9.769], [-10.848, 3.071, -9.776], [-8.68, 4.588, -9.703], [-12.986, 4.639, -9.757], [-2.161, 3.152, -9.74], [-4.344, 6.132, -7.595], [-2.171, 1.548, -7.605], [-10.838, 1.54, -7.596], [-6.5, 1.54, -7.59], [-8.666, 6.143, -7.57], [-13.001, 6.157, -7.577], [0.0, 4.599, -5.42], [-8.672, 4.599, -5.42], [-4.336, 4.599, -5.42], [-10.84, 3.066, -5.42], [-6.504, 3.066, -5.42], [-2.168, 3.066, -5.42], [-10.84, 1.533, -3.252], [-6.504, 1.533, -3.252], [-2.168, 1.533, -3.252], [-8.672, 0.0, -3.252], [-4.336, 0.0, -3.252], [0.0, 0.0, -3.252], [-8.672, 4.599, -1.084], [-4.336, 4.599, -1.084], [0.0, 4.599, -1.084], [-6.504, 3.066, -1.084], [-2.168, 3.066, -1.084], [-10.84, 3.066, -1.084], [-6.504, 1.533, 1.084], [-2.168, 1.533, 1.084], [-10.84, 1.533, 1.084], [-4.336, 0.0, 1.084], [0.0, 0.0, 1.084], [-8.672, 0.0, 1.084], [-4.336, 4.599, 3.252], [0.0, 4.599, 3.252], [-8.672, 4.599, 3.252], [-2.168, 3.066, 3.252], [-10.84, 3.066, 3.252], [-6.504, 3.066, 3.252], [-2.168, 1.533, 5.42], [-10.84, 1.533, 5.42], [-6.504, 1.533, 5.42], [0.0, 0.0, 5.42], [-8.672, 0.0, 5.42], [-4.336, 0.0, 5.42], [-10.846, 3.09, 7.578], [-4.34, 4.606, 7.591], [-0.002, 4.607, 7.597], [-2.173, 3.077, 7.57], [-8.669, 4.614, 7.606], [-6.496, 3.065, 7.595], [-10.861, 1.573, 9.759], [-8.678, 0.086, 9.741], [-2.159, 1.522, 9.704], [-6.466, 1.529, 9.769], [0.01, 6.137, 9.778], [-4.292, 6.098, 9.791], [-6.515, 3.223, 11.8], [-10.898, 3.174, 11.864], [-8.695, 4.71, 11.9], [-4.243, 4.536, 11.953], [-2.075, 2.938, 11.924], [-0.116, 4.723, 12.036], [-10.776, 1.508, 14.142], [-1.881, 1.374, 14.082], [-4.063, 5.99, 14.179], [-7.053, 2.184, 14.186], [-11.721, 4.062, 14.174], [-8.655, 5.907, 14.343], [-2.996, 3.286, 15.528], [-6.218, 0.117, 15.572], [-12.752, 0.216, 15.437], [-9.293, 3.322, 15.538], [-0.692, 3.961, 15.726], [-7.002, 4.042, 16.019], [-11.006, 4.905, 16.34], [-4.5, 4.833, 16.401], [-11.772, 2.567, 16.811], [-5.332, 2.548, 16.977], [-8.673, 5.64, 16.939], [-2.13, 5.63, 17.008], [-2.935, 1.791, 17.328], [-9.444, 1.787, 17.392], [-0.367, 0.95, 17.705], [-6.914, 0.911, 17.86], [-7.716, 3.259, 18.324], [-1.158, 3.205, 18.371], [-4.532, 0.182, 18.329], [-11.005, 0.201, 18.373], [-5.308, 3.994, 18.887], [-11.802, 3.974, 18.788], [-2.728, 4.876, 19.259], [-9.255, 4.872, 19.29], [-3.557, 2.53, 19.783], [-10.055, 2.539, 19.821], [-0.362, 5.612, 19.768], [-6.837, 5.606, 19.9], [-1.173, 1.78, 20.326], [-7.665, 1.794, 20.305], [-5.066, 0.927, 20.741], [-11.617, 0.899, 20.738], [-5.91, 3.235, 21.262], [-12.448, 3.232, 21.227], [-2.684, 0.166, 21.314], [-9.222, 0.168, 21.28], [-3.515, 3.964, 21.805], [-10.066, 3.992, 21.802], [-0.948, 4.848, 22.219], [-7.464, 4.864, 22.24], [-1.757, 2.547, 22.774], [-8.292, 2.54, 22.642], [-11.572, 5.599, 22.759], [-5.074, 5.608, 22.721], [-12.397, 1.816, 23.287], [-5.87, 1.813, 23.256], [-3.322, 0.908, 23.756], [-9.817, 0.928, 23.658]]}}, {"contact_face": "(100)", "contact_strains_percent": [0.5, 0.1], "area_angstrom2": 106.4, "formula": "Ga52Pd63Sb52Si50", "electron_barrier_eV": 0.27, "hole_barrier_eV": 0.26, "interface_energy_J_per_m2": 0.47, "rough_electron_barriers_at_the_semiconductors_upper_and_lower_faces_from_the_field_in_its_middle_eV": [0.22, 0.33], "k_mesh": [4, 2, 1], "largest_force_eV_per_angstrom": 0.082, "relaxation_settled": true, "thickest_mixed_layer_angstrom": 0.9, "contact_atoms": 113, "contact_atoms_over_3.6_angstrom_from_the_semiconductors": 75, "structure_from_the_learned_potential": {"lattice_angstrom": [[0.0, 6.132, 0.0], [-17.344, 0.0, 0.0], [6.84, 2.93, 43.874]], "species": ["Pd", "Pd", "Pd", "Pd", "Pd", "Pd", "Pd", "Pd", "Pd", "Pd", "Si", "Si", "Si", "Si", "Si", "Si", "Si", "Si", "Si", "Si", "Pd", "Pd", "Pd", "Pd", "Pd", "Pd", "Pd", "Pd", "Pd", "Pd", "Sb", "Sb", "Pd", "Sb", "Ga", "Ga", "Ga", "Ga", "Sb", "Pd", "Ga", "Ga", "Ga", "Sb", "Sb", "Sb", "Sb", "Ga", "Sb", "Ga", "Sb", "Sb", "Sb", "Ga", "Ga", "Ga", "Ga", "Sb", "Ga", "Ga", "Sb", "Sb", "Ga", "Sb", "Sb", "Sb", "Sb", "Sb", "Ga", "Ga", "Ga", "Ga", "Sb", "Sb", "Sb", "Sb", "Ga", "Ga", "Ga", "Ga", "Sb", "Sb", "Sb", "Sb", "Ga", "Ga", "Ga", "Ga", "Sb", "Sb", "Sb", "Sb", "Ga", "Ga", "Ga", "Ga", "Sb", "Sb", "Sb", "Sb", "Ga", "Ga", "Ga", "Ga", "Sb", "Sb", "Sb", "Sb", "Ga", "Ga", "Ga", "Ga", "Ga", "Sb", "Ga", "Sb", "Ga", "Ga", "Sb", "Sb", "Ga", "Ga", "Sb", "Sb", "Sb", "Sb", "Ga", "Ga", "Sb", "Sb", "Ga", "Ga", "Ga", "Ga", "Sb", "Sb", "Pd", "Pd", "Pd", "Pd", "Pd", "Pd", "Pd", "Pd", "Pd", "Pd", "Pd", "Si", "Si", "Si", "Si", "Si", "Si", "Si", "Si", "Si", "Si", "Pd", "Pd", "Pd", "Pd", "Pd", "Pd", "Pd", "Pd", "Pd", "Pd", "Si", "Si", "Si", "Si", "Si", "Si", "Si", "Si", "Si", "Si", "Pd", "Pd", "Pd", "Pd", "Pd", "Pd", "Pd", "Pd", "Pd", "Pd", "Si", "Si", "Si", "Si", "Si", "Si", "Si", "Si", "Si", "Si", "Pd", "Pd", "Pd", "Pd", "Pd", "Pd", "Pd", "Pd", "Pd", "Pd", "Si", "Si", "Si", "Si", "Si", "Si", "Si", "Si", "Si", "Si"], "cartesian_positions_angstrom": [[-2.909, 4.25, -18.846], [-9.874, 4.232, -18.858], [-13.349, 4.231, -18.873], [-15.062, 0.432, -18.874], [-16.816, 4.237, -18.851], [-11.661, 0.429, -18.841], [-4.631, 0.46, -18.802], [-6.403, 4.26, -18.797], [-1.173, 0.457, -18.806], [-8.145, 0.466, -18.774], [-15.073, 2.789, -17.855], [-11.628, 2.742, -17.847], [-4.658, 2.8, -17.799], [-8.134, 2.814, -17.771], [-1.165, 2.775, -17.763], [-9.895, 5.828, -17.027], [-6.407, 5.906, -16.98], [-16.752, 5.822, -16.986], [-2.871, 5.849, -16.922], [-13.396, 5.72, -16.869], [-2.886, 3.477, -16.188], [-15.063, 1.138, -16.172], [-13.278, 3.374, -16.176], [-9.972, 3.52, -16.171], [-16.729, 3.486, -16.121], [-11.593, 1.037, -16.103], [-4.66, 1.114, -16.062], [-6.348, 3.583, -16.065], [-1.12, 1.098, -16.026], [-8.222, 1.156, -16.006], [-8.263, 4.961, -14.578], [-4.439, 4.97, -14.569], [-14.783, 5.118, -14.534], [-11.914, 4.937, -14.452], [-6.36, 1.843, -14.343], [-10.067, 1.984, -14.262], [-1.478, 2.928, -14.234], [-15.104, 2.74, -14.235], [-0.132, 5.359, -14.211], [-13.078, 1.275, -13.682], [-13.85, 5.438, -12.272], [-4.289, 6.107, -12.026], [-8.708, 5.982, -11.99], [-2.186, 1.674, -11.942], [-10.975, 1.318, -11.908], [-6.528, 1.396, -11.787], [-15.167, 1.682, -11.791], [-0.013, 0.21, -11.72], [-12.964, 4.641, -9.844], [-10.844, 3.015, -9.842], [-4.295, 4.624, -9.797], [-8.672, 4.523, -9.786], [0.017, 4.614, -9.726], [-6.46, 3.094, -9.721], [-2.16, 3.093, -9.719], [-15.104, 3.158, -9.608], [-8.685, 6.114, -7.617], [-10.839, 1.548, -7.611], [-12.992, 6.147, -7.605], [-4.337, 6.132, -7.594], [-6.505, 1.518, -7.589], [-2.174, 1.538, -7.581], [-0.016, 6.145, -7.568], [-15.178, 1.518, -7.557], [-13.008, 4.599, -5.42], [-8.672, 4.599, -5.42], [-4.336, 4.599, -5.42], [0.0, 4.599, -5.42], [-10.84, 3.066, -5.42], [-6.504, 3.066, -5.42], [-2.168, 3.066, -5.42], [-15.176, 3.066, -5.42], [-10.84, 1.533, -3.252], [-6.504, 1.533, -3.252], [-2.168, 1.533, -3.252], [-15.176, 1.533, -3.252], [-8.672, 0.0, -3.252], [-4.336, 0.0, -3.252], [0.0, 0.0, -3.252], [-13.008, 0.0, -3.252], [-8.672, 4.599, -1.084], [-4.336, 4.599, -1.084], [0.0, 4.599, -1.084], [-13.008, 4.599, -1.084], [-6.504, 3.066, -1.084], [-2.168, 3.066, -1.084], [-15.176, 3.066, -1.084], [-10.84, 3.066, -1.084], [-6.504, 1.533, 1.084], [-2.168, 1.533, 1.084], [-15.176, 1.533, 1.084], [-10.84, 1.533, 1.084], [-4.336, 0.0, 1.084], [0.0, 0.0, 1.084], [-13.008, 0.0, 1.084], [-8.672, 0.0, 1.084], [-4.336, 4.599, 3.252], [0.0, 4.599, 3.252], [-13.008, 4.599, 3.252], [-8.672, 4.599, 3.252], [-2.168, 3.066, 3.252], [-15.176, 3.066, 3.252], [-10.84, 3.066, 3.252], [-6.504, 3.066, 3.252], [-2.168, 1.533, 5.42], [-15.176, 1.533, 5.42], [-10.84, 1.533, 5.42], [-6.504, 1.533, 5.42], [0.0, 0.0, 5.42], [-13.008, 0.0, 5.42], [-8.672, 0.0, 5.42], [-4.336, 0.0, 5.42], [-6.508, 3.125, 7.54], [-8.698, 4.589, 7.57], [-15.18, 3.104, 7.576], [-4.32, 4.59, 7.573], [-2.145, 3.066, 7.578], [-10.87, 3.063, 7.579], [-12.994, 4.603, 7.633], [-0.022, 4.606, 7.636], [-8.665, 0.106, 9.614], [-4.355, 0.107, 9.618], [-15.176, 1.359, 9.646], [-6.51, 1.606, 9.691], [-2.152, 1.565, 9.768], [-10.864, 1.565, 9.77], [-12.976, 6.007, 9.916], [-0.036, 6.013, 9.919], [-9.076, 5.207, 12.057], [-3.912, 5.219, 12.063], [-2.702, 2.726, 12.108], [-10.288, 2.72, 12.107], [-6.488, 2.62, 12.148], [-15.161, 1.742, 12.209], [-17.122, 4.816, 12.462], [-13.226, 4.814, 12.461], [-6.496, 4.954, 12.783], [-9.956, 0.914, 13.915], [-3.024, 0.921, 13.925], [-15.171, 3.454, 13.944], [-16.873, 0.981, 13.948], [-13.459, 0.978, 13.946], [-8.36, 3.288, 13.982], [-4.617, 3.299, 13.987], [-1.354, 3.33, 14.083], [-11.642, 3.328, 14.077], [-6.478, 1.131, 14.087], [-8.133, 5.665, 14.761], [-4.834, 5.665, 14.777], [-1.294, 5.696, 14.828], [-11.69, 5.695, 14.822], [-15.167, 5.743, 14.885], [-16.897, 2.667, 15.673], [-13.441, 2.666, 15.672], [-9.967, 2.604, 15.689], [-3.019, 2.605, 15.703], [-6.491, 2.741, 15.727], [-9.953, 0.313, 16.687], [-3.034, 0.313, 16.699], [-15.169, 4.119, 16.695], [-16.923, 0.325, 16.699], [-13.418, 0.323, 16.695], [-8.248, 4.12, 16.703], [-4.736, 4.12, 16.712], [-11.701, 4.11, 16.732], [-1.285, 4.111, 16.741], [-6.491, 0.32, 16.742], [-11.688, 1.766, 17.657], [-15.169, 1.776, 17.648], [-1.302, 1.77, 17.67], [-4.759, 1.772, 17.668], [-8.226, 1.771, 17.657], [-9.974, 4.831, 18.505], [-13.436, 4.835, 18.505], [-16.904, 4.839, 18.513], [-3.016, 4.834, 18.519], [-6.495, 4.822, 18.509], [-9.97, 1.04, 19.465], [-13.444, 1.041, 19.471], [-16.896, 1.042, 19.48], [-3.017, 1.043, 19.481], [-6.492, 1.042, 19.476], [-11.707, 3.369, 19.488], [-15.17, 3.376, 19.487], [-1.286, 3.372, 19.504], [-4.755, 3.373, 19.491], [-8.237, 3.371, 19.481], [-11.707, 5.712, 20.446], [-15.17, 5.71, 20.461], [-1.285, 5.712, 20.466], [-4.753, 5.712, 20.45], [-8.237, 5.711, 20.436], [-9.976, 2.64, 21.293], [-13.438, 2.648, 21.304], [-16.895, 2.644, 21.317], [-3.015, 2.646, 21.312], [-6.496, 2.648, 21.292], [-9.976, 0.301, 22.251], [-13.433, 0.306, 22.265], [-16.896, 0.31, 22.288], [-3.016, 0.302, 22.266], [-6.498, 0.297, 22.235], [-11.7, 4.105, 22.277], [-15.166, 4.108, 22.292], [-1.281, 4.104, 22.302], [-4.756, 4.104, 22.271], [-8.242, 4.104, 22.253], [-11.701, 1.772, 23.246], [-15.159, 1.771, 23.268], [-1.288, 1.774, 23.268], [-4.767, 1.757, 23.224], [-8.235, 1.755, 23.212], [-9.956, 4.825, 24.08], [-13.413, 4.84, 24.101], [-16.889, 4.84, 24.126], [-3.051, 4.815, 24.094], [-6.514, 4.827, 24.056]]}, "structure_relaxed_in_r2scan": {"lattice_angstrom": [[0.0, 6.132, 0.0], [-17.344, 0.0, 0.0], [6.845, 2.944, 43.852]], "species": ["Pd", "Pd", "Pd", "Pd", "Pd", "Pd", "Pd", "Pd", "Pd", "Pd", "Si", "Si", "Si", "Si", "Si", "Si", "Si", "Si", "Si", "Si", "Pd", "Pd", "Pd", "Pd", "Pd", "Pd", "Pd", "Pd", "Pd", "Pd", "Sb", "Sb", "Pd", "Sb", "Ga", "Ga", "Ga", "Ga", "Sb", "Pd", "Ga", "Ga", "Ga", "Sb", "Sb", "Sb", "Sb", "Ga", "Sb", "Ga", "Sb", "Sb", "Sb", "Ga", "Ga", "Ga", "Ga", "Sb", "Ga", "Ga", "Sb", "Sb", "Ga", "Sb", "Sb", "Sb", "Sb", "Sb", "Ga", "Ga", "Ga", "Ga", "Sb", "Sb", "Sb", "Sb", "Ga", "Ga", "Ga", "Ga", "Sb", "Sb", "Sb", "Sb", "Ga", "Ga", "Ga", "Ga", "Sb", "Sb", "Sb", "Sb", "Ga", "Ga", "Ga", "Ga", "Sb", "Sb", "Sb", "Sb", "Ga", "Ga", "Ga", "Ga", "Sb", "Sb", "Sb", "Sb", "Ga", "Ga", "Ga", "Ga", "Ga", "Sb", "Ga", "Sb", "Ga", "Ga", "Sb", "Sb", "Ga", "Ga", "Sb", "Sb", "Sb", "Sb", "Ga", "Ga", "Sb", "Sb", "Ga", "Ga", "Ga", "Ga", "Sb", "Sb", "Pd", "Pd", "Pd", "Pd", "Pd", "Pd", "Pd", "Pd", "Pd", "Pd", "Pd", "Si", "Si", "Si", "Si", "Si", "Si", "Si", "Si", "Si", "Si", "Pd", "Pd", "Pd", "Pd", "Pd", "Pd", "Pd", "Pd", "Pd", "Pd", "Si", "Si", "Si", "Si", "Si", "Si", "Si", "Si", "Si", "Si", "Pd", "Pd", "Pd", "Pd", "Pd", "Pd", "Pd", "Pd", "Pd", "Pd", "Si", "Si", "Si", "Si", "Si", "Si", "Si", "Si", "Si", "Si", "Pd", "Pd", "Pd", "Pd", "Pd", "Pd", "Pd", "Pd", "Pd", "Pd", "Si", "Si", "Si", "Si", "Si", "Si", "Si", "Si", "Si", "Si"], "cartesian_positions_angstrom": [[-2.915, 4.238, -18.826], [-9.847, 4.219, -18.838], [-13.348, 4.233, -18.878], [-15.078, 0.453, -18.867], [-16.822, 4.225, -18.828], [-11.631, 0.455, -18.834], [-4.643, 0.463, -18.786], [-6.423, 4.24, -18.789], [-1.176, 0.466, -18.777], [-8.152, 0.476, -18.752], [-15.066, 2.807, -17.81], [-11.627, 2.767, -17.819], [-4.667, 2.8, -17.784], [-8.131, 2.826, -17.715], [-1.178, 2.784, -17.725], [-9.9, 5.84, -16.984], [-6.409, 5.886, -16.975], [-16.729, 5.814, -16.944], [-2.873, 5.857, -16.896], [-13.391, 5.724, -16.864], [-2.925, 3.479, -16.165], [-15.04, 1.132, -16.159], [-13.294, 3.398, -16.181], [-9.973, 3.536, -16.14], [-16.736, 3.484, -16.11], [-11.632, 1.045, -16.106], [-4.697, 1.11, -16.055], [-6.318, 3.61, -16.032], [-1.112, 1.093, -16.021], [-8.161, 1.142, -15.99], [-8.245, 4.932, -14.574], [-4.423, 4.993, -14.55], [-14.814, 5.103, -14.522], [-11.901, 4.926, -14.473], [-6.366, 1.899, -14.302], [-10.082, 1.939, -14.282], [-1.475, 2.914, -14.245], [-15.105, 2.738, -14.228], [-0.173, 5.363, -14.206], [-13.105, 1.264, -13.701], [-13.869, 5.437, -12.26], [-4.279, 6.079, -12.012], [-8.723, 5.949, -12.009], [-2.203, 1.682, -11.947], [-10.993, 1.327, -11.91], [-6.526, 1.364, -11.778], [-15.195, 1.669, -11.806], [-0.044, 0.195, -11.732], [-12.942, 4.653, -9.846], [-10.821, 3.019, -9.851], [-4.288, 4.611, -9.778], [-8.663, 4.529, -9.772], [0.024, 4.603, -9.729], [-6.457, 3.086, -9.735], [-2.152, 3.085, -9.712], [-15.084, 3.157, -9.632], [-8.684, 6.123, -7.619], [-10.837, 1.552, -7.612], [-12.987, 6.141, -7.612], [-4.34, 6.135, -7.594], [-6.505, 1.526, -7.587], [-2.171, 1.53, -7.576], [-0.006, 6.141, -7.576], [-15.173, 1.52, -7.564], [-13.008, 4.599, -5.42], [-8.672, 4.599, -5.42], [-4.336, 4.599, -5.42], [0.0, 4.599, -5.42], [-10.84, 3.066, -5.42], [-6.504, 3.066, -5.42], [-2.168, 3.066, -5.42], [-15.176, 3.066, -5.42], [-10.84, 1.533, -3.252], [-6.504, 1.533, -3.252], [-2.168, 1.533, -3.252], [-15.176, 1.533, -3.252], [-8.672, 0.0, -3.252], [-4.336, 0.0, -3.252], [0.0, 0.0, -3.252], [-13.008, 0.0, -3.252], [-8.672, 4.599, -1.084], [-4.336, 4.599, -1.084], [0.0, 4.599, -1.084], [-13.008, 4.599, -1.084], [-6.504, 3.066, -1.084], [-2.168, 3.066, -1.084], [-15.176, 3.066, -1.084], [-10.84, 3.066, -1.084], [-6.504, 1.533, 1.084], [-2.168, 1.533, 1.084], [-15.176, 1.533, 1.084], [-10.84, 1.533, 1.084], [-4.336, 0.0, 1.084], [0.0, 0.0, 1.084], [-13.008, 0.0, 1.084], [-8.672, 0.0, 1.084], [-4.336, 4.599, 3.252], [0.0, 4.599, 3.252], [-13.008, 4.599, 3.252], [-8.672, 4.599, 3.252], [-2.168, 3.066, 3.252], [-15.176, 3.066, 3.252], [-10.84, 3.066, 3.252], [-6.504, 3.066, 3.252], [-2.168, 1.533, 5.42], [-15.176, 1.533, 5.42], [-10.84, 1.533, 5.42], [-6.504, 1.533, 5.42], [0.0, 0.0, 5.42], [-13.008, 0.0, 5.42], [-8.672, 0.0, 5.42], [-4.336, 0.0, 5.42], [-6.505, 3.121, 7.546], [-8.694, 4.592, 7.575], [-15.177, 3.088, 7.588], [-4.317, 4.592, 7.576], [-2.146, 3.059, 7.58], [-10.863, 3.057, 7.581], [-12.993, 4.596, 7.625], [-0.016, 4.597, 7.626], [-8.652, 0.093, 9.646], [-4.36, 0.097, 9.646], [-15.175, 1.348, 9.644], [-6.506, 1.616, 9.702], [-2.155, 1.572, 9.781], [-10.854, 1.571, 9.783], [-12.962, 5.988, 9.918], [-0.044, 5.991, 9.92], [-9.123, 5.206, 12.074], [-3.877, 5.207, 12.072], [-2.704, 2.716, 12.118], [-10.288, 2.709, 12.121], [-6.499, 2.616, 12.156], [-15.167, 1.79, 12.187], [-17.104, 4.838, 12.452], [-13.236, 4.84, 12.45], [-6.499, 4.962, 12.672], [-9.938, 0.931, 13.929], [-3.049, 0.931, 13.926], [-15.17, 3.482, 13.926], [-16.849, 0.985, 13.944], [-13.491, 0.986, 13.942], [-8.311, 3.295, 13.988], [-4.678, 3.298, 13.99], [-1.326, 3.353, 14.065], [-11.667, 3.357, 14.066], [-6.491, 1.087, 14.086], [-8.145, 5.658, 14.749], [-4.839, 5.657, 14.747], [-1.297, 5.72, 14.807], [-11.696, 5.724, 14.804], [-15.17, 5.736, 14.873], [-16.886, 2.682, 15.645], [-13.456, 2.679, 15.643], [-9.975, 2.628, 15.66], [-3.014, 2.621, 15.661], [-6.487, 2.76, 15.685], [-9.974, 0.336, 16.671], [-3.019, 0.334, 16.675], [-15.166, 4.115, 16.698], [-16.904, 0.343, 16.692], [-13.432, 0.342, 16.685], [-8.251, 4.12, 16.701], [-4.718, 4.118, 16.704], [-11.734, 4.105, 16.724], [-1.273, 4.107, 16.726], [-6.48, 0.343, 16.74], [-11.698, 1.76, 17.66], [-15.169, 1.765, 17.679], [-1.294, 1.76, 17.67], [-4.751, 1.761, 17.672], [-8.225, 1.758, 17.66], [-9.98, 4.828, 18.458], [-13.444, 4.822, 18.48], [-16.902, 4.825, 18.474], [-3.006, 4.83, 18.475], [-6.492, 4.802, 18.465], [-9.969, 1.024, 19.445], [-13.433, 1.026, 19.465], [-16.904, 1.02, 19.472], [-3.008, 1.028, 19.461], [-6.496, 1.032, 19.465], [-11.694, 3.38, 19.475], [-15.182, 3.383, 19.498], [-1.284, 3.383, 19.491], [-4.732, 3.381, 19.471], [-8.257, 3.381, 19.463], [-11.701, 5.721, 20.468], [-15.162, 5.722, 20.484], [-1.288, 5.72, 20.489], [-4.753, 5.726, 20.461], [-8.233, 5.727, 20.455], [-9.972, 2.654, 21.262], [-13.431, 2.66, 21.265], [-16.897, 2.656, 21.289], [-3.017, 2.656, 21.274], [-6.498, 2.666, 21.236], [-9.988, 0.312, 22.255], [-13.427, 0.32, 22.266], [-16.888, 0.316, 22.265], [-3.019, 0.312, 22.261], [-6.485, 0.318, 22.233], [-11.706, 4.091, 22.282], [-15.154, 4.087, 22.296], [-1.287, 4.089, 22.299], [-4.767, 4.086, 22.263], [-8.225, 4.096, 22.242], [-11.7, 1.764, 23.277], [-15.161, 1.752, 23.297], [-1.282, 1.762, 23.281], [-4.753, 1.748, 23.252], [-8.24, 1.741, 23.234], [-9.956, 4.823, 24.057], [-13.412, 4.835, 24.09], [-16.89, 4.828, 24.086], [-3.039, 4.815, 24.063], [-6.507, 4.83, 24.039]]}}, {"contact_face": "(100)", "contact_strains_percent": [0.1, -5.8], "area_angstrom2": 79.8, "formula": "Ga37Pd49Sb35Si40", "electron_barrier_eV": 0.21, "hole_barrier_eV": 0.33, "interface_energy_J_per_m2": 0.46, "k_mesh": [4, 2, 1], "largest_force_eV_per_angstrom": 0.063, "relaxation_settled": true, "thickest_mixed_layer_angstrom": 0.1, "contact_atoms": 89, "contact_atoms_over_3.6_angstrom_from_the_semiconductors": 63, "structure_from_the_learned_potential": {"lattice_angstrom": [[0.0, 6.132, 0.0], [-13.008, 0.0, 0.0], [-3.623, 0.395, 42.026]], "species": ["Pd", "Pd", "Pd", "Pd", "Pd", "Pd", "Pd", "Pd", "Si", "Si", "Si", "Si", "Si", "Si", "Si", "Si", "Pd", "Pd", "Pd", "Pd", "Pd", "Pd", "Pd", "Pd", "Sb", "Ga", "Sb", "Ga", "Ga", "Ga", "Ga", "Ga", "Sb", "Sb", "Sb", "Ga", "Sb", "Sb", "Ga", "Ga", "Sb", "Ga", "Sb", "Sb", "Sb", "Ga", "Ga", "Ga", "Sb", "Sb", "Sb", "Ga", "Ga", "Ga", "Sb", "Sb", "Sb", "Ga", "Ga", "Ga", "Sb", "Sb", "Sb", "Ga", "Ga", "Ga", "Sb", "Sb", "Sb", "Ga", "Ga", "Ga", "Sb", "Sb", "Sb", "Ga", "Ga", "Ga", "Ga", "Ga", "Sb", "Ga", "Sb", "Sb", "Sb", "Ga", "Sb", "Sb", "Ga", "Ga", "Ga", "Ga", "Ga", "Sb", "Pd", "Sb", "Sb", "Pd", "Pd", "Pd", "Pd", "Pd", "Pd", "Pd", "Pd", "Si", "Si", "Si", "Si", "Si", "Si", "Si", "Si", "Pd", "Pd", "Pd", "Pd", "Pd", "Pd", "Pd", "Pd", "Si", "Si", "Si", "Si", "Si", "Si", "Si", "Si", "Pd", "Pd", "Pd", "Pd", "Pd", "Pd", "Pd", "Pd", "Si", "Si", "Si", "Si", "Si", "Si", "Si", "Si", "Pd", "Pd", "Pd", "Pd", "Pd", "Pd", "Pd", "Pd", "Si", "Si", "Si", "Si", "Si", "Si", "Si", "Si"], "cartesian_positions_angstrom": [[-9.231, 0.832, -16.702], [-12.389, 0.824, -16.708], [-2.728, 0.796, -16.668], [-7.544, 3.141, -16.666], [-1.062, 3.136, -16.673], [-5.91, 0.799, -16.645], [-10.816, 3.166, -16.664], [-4.334, 3.164, -16.59], [-7.584, 5.431, -15.659], [-1.042, 5.432, -15.666], [-10.806, 5.43, -15.573], [-4.321, 5.478, -15.494], [-2.685, 2.37, -14.821], [-5.935, 2.35, -14.739], [-12.43, 2.381, -14.732], [-9.178, 2.384, -14.72], [-12.511, 0.101, -13.986], [-9.112, 0.101, -13.971], [-1.077, 3.809, -13.87], [-7.535, 3.814, -13.853], [-2.536, 0.104, -13.83], [-10.814, 3.802, -13.81], [-6.097, 0.108, -13.79], [-4.303, 3.86, -13.757], [-10.815, 1.466, -12.347], [-5.953, 2.161, -12.147], [-2.895, 2.195, -12.06], [-0.79, 5.574, -12.037], [-4.378, 5.86, -12.025], [-7.819, 5.554, -12.014], [-10.816, 3.001, -10.021], [-6.436, 2.996, -9.844], [-0.012, 4.562, -9.745], [-8.602, 4.529, -9.739], [-4.385, 4.702, -9.638], [-2.233, 3.171, -9.58], [-10.823, 1.579, -7.682], [-6.52, 1.556, -7.609], [-8.675, 6.134, -7.594], [-12.961, 6.142, -7.588], [-2.16, 1.498, -7.562], [-4.369, 0.071, -7.501], [0.0, 4.599, -5.42], [-8.672, 4.599, -5.42], [-4.336, 4.599, -5.42], [-10.84, 3.066, -5.42], [-6.504, 3.066, -5.42], [-2.168, 3.066, -5.42], [-10.84, 1.533, -3.252], [-6.504, 1.533, -3.252], [-2.168, 1.533, -3.252], [-8.672, 0.0, -3.252], [-4.336, 0.0, -3.252], [0.0, 0.0, -3.252], [-8.672, 4.599, -1.084], [-4.336, 4.599, -1.084], [0.0, 4.599, -1.084], [-6.504, 3.066, -1.084], [-2.168, 3.066, -1.084], [-10.84, 3.066, -1.084], [-6.504, 1.533, 1.084], [-2.168, 1.533, 1.084], [-10.84, 1.533, 1.084], [-4.336, 0.0, 1.084], [0.0, 0.0, 1.084], [-8.672, 0.0, 1.084], [-4.336, 4.599, 3.252], [0.0, 4.599, 3.252], [-8.672, 4.599, 3.252], [-2.168, 3.066, 3.252], [-10.84, 3.066, 3.252], [-6.504, 3.066, 3.252], [-2.168, 1.533, 5.42], [-10.84, 1.533, 5.42], [-6.504, 1.533, 5.42], [0.0, 0.0, 5.42], [-8.672, 0.0, 5.42], [-4.336, 0.0, 5.42], [-10.844, 3.146, 7.528], [-2.226, 3.076, 7.555], [-0.051, 4.576, 7.573], [-6.508, 3.07, 7.585], [-4.356, 4.616, 7.634], [-8.654, 4.614, 7.643], [-10.791, 1.466, 9.586], [-12.985, 6.136, 9.693], [-6.396, 1.478, 9.711], [-2.111, 1.608, 9.755], [-4.087, 6.02, 9.896], [-8.624, 6.078, 9.896], [-6.486, 2.718, 12.048], [-2.842, 2.752, 12.058], [-11.23, 1.925, 12.108], [-5.616, 5.334, 12.134], [-2.953, 5.201, 12.168], [-0.162, 5.126, 12.222], [-9.377, 4.992, 12.39], [-12.845, 1.141, 13.89], [-11.307, 3.608, 13.9], [-9.575, 1.155, 13.9], [-4.674, 3.501, 13.965], [-6.26, 1.108, 13.963], [-3.069, 1.178, 14.005], [-7.83, 3.498, 14.017], [-1.462, 3.544, 14.055], [-7.933, 5.81, 14.817], [-1.499, 5.82, 14.846], [-4.623, 5.763, 14.859], [-11.208, 5.869, 14.852], [-9.579, 2.805, 15.634], [-12.839, 2.779, 15.687], [-6.276, 2.754, 15.734], [-3.048, 2.78, 15.75], [-11.193, 4.285, 16.719], [-12.826, 0.496, 16.723], [-9.554, 0.489, 16.708], [-6.294, 0.466, 16.752], [-7.945, 4.271, 16.756], [-4.674, 4.267, 16.796], [-3.062, 0.482, 16.803], [-1.423, 4.296, 16.811], [-11.18, 1.996, 17.707], [-1.43, 1.992, 17.762], [-4.692, 1.979, 17.775], [-7.934, 1.98, 17.728], [-9.564, 5.051, 18.584], [-12.799, 5.058, 18.606], [-3.056, 5.042, 18.654], [-6.323, 5.045, 18.621], [-9.564, 1.206, 19.582], [-12.796, 1.212, 19.596], [-3.06, 1.216, 19.628], [-6.324, 1.209, 19.612], [-11.18, 3.541, 19.614], [-1.414, 3.541, 19.645], [-4.7, 3.54, 19.653], [-7.95, 3.537, 19.622], [-11.178, 5.828, 20.614], [-1.418, 5.843, 20.625], [-4.698, 5.836, 20.636], [-7.95, 5.828, 20.622], [-9.562, 2.76, 21.49], [-12.795, 2.766, 21.494], [-3.058, 2.775, 21.507], [-6.326, 2.763, 21.507], [-9.56, 0.474, 22.489], [-12.798, 0.471, 22.483], [-3.058, 0.468, 22.484], [-6.324, 0.47, 22.496], [-11.175, 4.275, 22.509], [-1.416, 4.278, 22.503], [-4.696, 4.274, 22.518], [-7.945, 4.271, 22.524], [-11.181, 1.977, 23.51], [-1.423, 1.988, 23.486], [-4.686, 1.968, 23.507], [-7.947, 1.99, 23.522], [-9.555, 5.055, 24.385], [-12.806, 5.048, 24.379], [-3.049, 5.048, 24.369], [-6.331, 5.037, 24.386]]}, "structure_relaxed_in_r2scan": {"lattice_angstrom": [[0.0, 6.132, 0.0], [-13.008, 0.0, 0.0], [-3.618, 0.409, 42.034]], "species": ["Pd", "Pd", "Pd", "Pd", "Pd", "Pd", "Pd", "Pd", "Si", "Si", "Si", "Si", "Si", "Si", "Si", "Si", "Pd", "Pd", "Pd", "Pd", "Pd", "Pd", "Pd", "Pd", "Sb", "Ga", "Sb", "Ga", "Ga", "Ga", "Ga", "Ga", "Sb", "Sb", "Sb", "Ga", "Sb", "Sb", "Ga", "Ga", "Sb", "Ga", "Sb", "Sb", "Sb", "Ga", "Ga", "Ga", "Sb", "Sb", "Sb", "Ga", "Ga", "Ga", "Sb", "Sb", "Sb", "Ga", "Ga", "Ga", "Sb", "Sb", "Sb", "Ga", "Ga", "Ga", "Sb", "Sb", "Sb", "Ga", "Ga", "Ga", "Sb", "Sb", "Sb", "Ga", "Ga", "Ga", "Ga", "Ga", "Sb", "Ga", "Sb", "Sb", "Sb", "Ga", "Sb", "Sb", "Ga", "Ga", "Ga", "Ga", "Ga", "Sb", "Pd", "Sb", "Sb", "Pd", "Pd", "Pd", "Pd", "Pd", "Pd", "Pd", "Pd", "Si", "Si", "Si", "Si", "Si", "Si", "Si", "Si", "Pd", "Pd", "Pd", "Pd", "Pd", "Pd", "Pd", "Pd", "Si", "Si", "Si", "Si", "Si", "Si", "Si", "Si", "Pd", "Pd", "Pd", "Pd", "Pd", "Pd", "Pd", "Pd", "Si", "Si", "Si", "Si", "Si", "Si", "Si", "Si", "Pd", "Pd", "Pd", "Pd", "Pd", "Pd", "Pd", "Pd", "Si", "Si", "Si", "Si", "Si", "Si", "Si", "Si"], "cartesian_positions_angstrom": [[-9.244, 0.803, -16.697], [-12.394, 0.795, -16.707], [-2.758, 0.777, -16.651], [-7.543, 3.153, -16.636], [-1.065, 3.146, -16.641], [-5.897, 0.787, -16.617], [-10.826, 3.167, -16.668], [-4.356, 3.188, -16.552], [-7.586, 5.443, -15.633], [-1.056, 5.443, -15.646], [-10.816, 5.407, -15.553], [-4.333, 5.502, -15.417], [-2.706, 2.377, -14.812], [-5.953, 2.359, -14.709], [-12.442, 2.391, -14.735], [-9.193, 2.402, -14.725], [-12.488, 0.108, -13.99], [-9.159, 0.118, -13.976], [-1.083, 3.813, -13.848], [-7.562, 3.83, -13.83], [-2.506, 0.129, -13.8], [-10.831, 3.783, -13.789], [-6.149, 0.124, -13.763], [-4.33, 3.862, -13.716], [-10.832, 1.48, -12.309], [-5.882, 2.148, -12.144], [-2.892, 2.238, -12.059], [-0.696, 5.544, -12.04], [-4.379, 5.885, -12.044], [-7.916, 5.572, -12.016], [-10.811, 2.985, -10.017], [-6.413, 2.985, -9.88], [-0.001, 4.554, -9.728], [-8.591, 4.514, -9.73], [-4.38, 4.722, -9.649], [-2.238, 3.181, -9.578], [-10.814, 1.575, -7.674], [-6.513, 1.563, -7.62], [-8.666, 6.132, -7.598], [-12.959, 6.151, -7.583], [-2.162, 1.499, -7.563], [-4.368, 0.069, -7.498], [0.0, 4.599, -5.42], [-8.672, 4.599, -5.42], [-4.336, 4.599, -5.42], [-10.84, 3.066, -5.42], [-6.504, 3.066, -5.42], [-2.168, 3.066, -5.42], [-10.84, 1.533, -3.252], [-6.504, 1.533, -3.252], [-2.168, 1.533, -3.252], [-8.672, 0.0, -3.252], [-4.336, 0.0, -3.252], [0.0, 0.0, -3.252], [-8.672, 4.599, -1.084], [-4.336, 4.599, -1.084], [0.0, 4.599, -1.084], [-6.504, 3.066, -1.084], [-2.168, 3.066, -1.084], [-10.84, 3.066, -1.084], [-6.504, 1.533, 1.084], [-2.168, 1.533, 1.084], [-10.84, 1.533, 1.084], [-4.336, 0.0, 1.084], [0.0, 0.0, 1.084], [-8.672, 0.0, 1.084], [-4.336, 4.599, 3.252], [0.0, 4.599, 3.252], [-8.672, 4.599, 3.252], [-2.168, 3.066, 3.252], [-10.84, 3.066, 3.252], [-6.504, 3.066, 3.252], [-2.168, 1.533, 5.42], [-10.84, 1.533, 5.42], [-6.504, 1.533, 5.42], [0.0, 0.0, 5.42], [-8.672, 0.0, 5.42], [-4.336, 0.0, 5.42], [-10.84, 3.151, 7.529], [-2.217, 3.074, 7.558], [-0.048, 4.58, 7.563], [-6.512, 3.088, 7.572], [-4.349, 4.627, 7.637], [-8.654, 4.627, 7.627], [-10.793, 1.475, 9.582], [-12.972, 6.111, 9.716], [-6.39, 1.525, 9.701], [-2.099, 1.604, 9.753], [-4.11, 6.042, 9.916], [-8.61, 6.09, 9.882], [-6.475, 2.716, 12.057], [-2.822, 2.726, 12.059], [-11.194, 1.943, 12.099], [-5.646, 5.336, 12.087], [-2.983, 5.157, 12.248], [-0.134, 5.131, 12.24], [-9.359, 5.022, 12.37], [-12.843, 1.138, 13.883], [-11.29, 3.646, 13.858], [-9.597, 1.145, 13.901], [-4.69, 3.506, 13.964], [-6.236, 1.096, 13.947], [-3.095, 1.188, 13.995], [-7.859, 3.505, 14.007], [-1.458, 3.559, 14.043], [-7.921, 5.812, 14.797], [-1.513, 5.841, 14.845], [-4.621, 5.742, 14.826], [-11.212, 5.86, 14.852], [-9.589, 2.811, 15.607], [-12.826, 2.793, 15.65], [-6.288, 2.745, 15.695], [-3.062, 2.798, 15.724], [-11.198, 4.268, 16.722], [-12.811, 0.514, 16.703], [-9.563, 0.498, 16.698], [-6.304, 0.47, 16.723], [-7.956, 4.248, 16.749], [-4.692, 4.249, 16.792], [-3.081, 0.491, 16.781], [-1.419, 4.28, 16.803], [-11.177, 1.975, 17.762], [-1.438, 1.972, 17.776], [-4.714, 1.955, 17.815], [-7.934, 1.954, 17.764], [-9.569, 5.026, 18.548], [-12.793, 5.043, 18.574], [-3.067, 5.015, 18.607], [-6.337, 5.036, 18.582], [-9.553, 1.18, 19.589], [-12.818, 1.188, 19.589], [-3.056, 1.193, 19.608], [-6.339, 1.189, 19.633], [-11.184, 3.543, 19.653], [-1.411, 3.555, 19.65], [-4.716, 3.548, 19.669], [-7.951, 3.548, 19.642], [-11.186, 5.832, 20.632], [-1.425, 5.848, 20.668], [-4.7, 5.843, 20.657], [-7.948, 5.826, 20.655], [-9.561, 2.763, 21.472], [-12.802, 2.767, 21.474], [-3.066, 2.779, 21.47], [-6.334, 2.774, 21.495], [-9.576, 0.486, 22.46], [-12.779, 0.477, 22.48], [-3.082, 0.481, 22.474], [-6.321, 0.491, 22.494], [-11.174, 4.248, 22.52], [-1.428, 4.256, 22.518], [-4.7, 4.253, 22.527], [-7.956, 4.258, 22.536], [-11.178, 1.96, 23.574], [-1.425, 1.964, 23.51], [-4.691, 1.958, 23.565], [-7.961, 1.983, 23.568], [-9.558, 5.063, 24.361], [-12.801, 5.033, 24.356], [-3.057, 5.04, 24.345], [-6.339, 5.024, 24.361]]}}, {"contact_face": "(011)", "contact_strains_percent": [6.8, -4.9], "area_angstrom2": 79.8, "formula": "Ga36Pd42Sb36Si31", "electron_barrier_eV": 0.39, "hole_barrier_eV": 0.15, "interface_energy_J_per_m2": 0.36, "k_mesh": [4, 4, 1], "largest_force_eV_per_angstrom": 0.072, "relaxation_settled": true, "thickest_mixed_layer_angstrom": 1.2, "contact_atoms": 73, "contact_atoms_over_3.6_angstrom_from_the_semiconductors": 40, "structure_from_the_learned_potential": {"lattice_angstrom": [[4.336, 6.132, 0.0], [-8.672, 6.132, 0.0], [-4.385, 0.302, 39.174]], "species": ["Pd", "Pd", "Pd", "Pd", "Pd", "Pd", "Pd", "Pd", "Si", "Si", "Si", "Si", "Si", "Ga", "Si", "Si", "Pd", "Pd", "Pd", "Pd", "Pd", "Pd", "Pd", "Pd", "Ga", "Sb", "Sb", "Ga", "Sb", "Sb", "Sb", "Ga", "Ga", "Ga", "Sb", "Ga", "Sb", "Sb", "Ga", "Ga", "Sb", "Sb", "Sb", "Sb", "Ga", "Ga", "Ga", "Sb", "Sb", "Sb", "Ga", "Ga", "Ga", "Sb", "Sb", "Sb", "Ga", "Ga", "Ga", "Sb", "Sb", "Sb", "Ga", "Ga", "Ga", "Sb", "Sb", "Sb", "Ga", "Ga", "Ga", "Sb", "Sb", "Sb", "Ga", "Ga", "Ga", "Ga", "Sb", "Ga", "Sb", "Sb", "Ga", "Sb", "Ga", "Ga", "Ga", "Sb", "Sb", "Sb", "Ga", "Pd", "Pd", "Sb", "Sb", "Ga", "Ga", "Pd", "Pd", "Pd", "Pd", "Pd", "Pd", "Pd", "Pd", "Si", "Si", "Si", "Si", "Si", "Si", "Si", "Si", "Pd", "Pd", "Pd", "Pd", "Pd", "Pd", "Pd", "Pd", "Si", "Si", "Si", "Si", "Si", "Si", "Si", "Si", "Pd", "Pd", "Pd", "Pd", "Pd", "Pd", "Pd", "Pd", "Si", "Si", "Si", "Si", "Si", "Si", "Si", "Si"], "cartesian_positions_angstrom": [[-6.431, 6.467, -16.732], [-2.192, 7.967, -16.613], [2.191, 4.979, -16.594], [-2.125, 3.417, -16.56], [-4.728, 4.315, -16.436], [-0.365, 1.287, -16.349], [-0.402, 5.899, -16.336], [-4.756, 8.95, -16.32], [-2.676, 10.271, -15.673], [1.668, 7.22, -15.618], [0.168, 3.635, -15.596], [-4.21, 6.664, -15.518], [2.539, 3.862, -14.394], [-7.515, 6.429, -14.379], [-1.818, 6.907, -14.333], [-3.378, 3.522, -14.331], [-1.339, 9.288, -13.957], [-1.25, 4.626, -13.876], [-5.462, 7.8, -13.785], [2.965, 6.173, -13.737], [-3.902, 10.237, -13.616], [0.436, 7.251, -13.59], [0.646, 2.667, -13.415], [-3.74, 5.709, -13.317], [0.839, 5.067, -12.428], [-1.772, 2.334, -12.303], [-3.072, 8.182, -12.174], [-4.258, 11.81, -11.721], [-6.596, 7.405, -11.479], [-4.393, 4.791, -10.235], [0.088, 4.708, -9.785], [-2.205, 3.312, -9.786], [-2.107, 9.246, -9.744], [2.062, 3.016, -9.477], [-4.416, 10.586, -9.453], [-4.309, 5.985, -7.763], [-2.174, 1.639, -7.657], [-2.173, 7.637, -7.62], [0.037, 6.195, -7.577], [-0.052, 0.07, -7.499], [-6.476, 7.54, -7.449], [-4.336, 4.599, -5.42], [-4.336, 10.731, -5.42], [0.0, 4.599, -5.42], [-2.168, 9.198, -5.42], [-6.504, 9.198, -5.42], [-2.168, 3.066, -5.42], [-2.168, 7.665, -3.252], [-6.504, 7.665, -3.252], [-2.168, 1.533, -3.252], [-4.336, 6.132, -3.252], [-4.336, 12.264, -3.252], [0.0, 6.132, -3.252], [-4.336, 4.599, -1.084], [-4.336, 10.731, -1.084], [0.0, 4.599, -1.084], [-2.168, 9.198, -1.084], [-6.504, 9.198, -1.084], [-2.168, 3.066, -1.084], [-2.168, 7.665, 1.084], [-6.504, 7.665, 1.084], [-2.168, 1.533, 1.084], [-4.336, 6.132, 1.084], [4.336, 6.132, 1.084], [0.0, 6.132, 1.084], [-4.336, 4.599, 3.252], [-4.336, 10.731, 3.252], [0.0, 4.599, 3.252], [-2.168, 9.198, 3.252], [-6.504, 9.198, 3.252], [-2.168, 3.066, 3.252], [-2.168, 7.665, 5.42], [-6.504, 7.665, 5.42], [-2.168, 1.533, 5.42], [-4.336, 6.132, 5.42], [4.336, 6.132, 5.42], [0.0, 6.132, 5.42], [-2.165, 9.294, 7.492], [0.001, 4.51, 7.546], [-6.458, 9.206, 7.592], [-4.335, 4.639, 7.608], [-4.327, 10.788, 7.633], [-2.187, 3.029, 7.646], [-2.149, 7.641, 9.507], [-4.411, 6.327, 9.689], [-0.066, 5.997, 9.685], [-8.571, 6.149, 9.844], [-6.574, 7.911, 9.914], [2.049, 7.554, 9.938], [-3.876, 4.533, 11.619], [-1.586, 8.72, 11.817], [1.483, 3.336, 12.059], [3.227, 6.286, 12.092], [-0.801, 4.927, 12.083], [-3.084, 10.973, 12.228], [1.378, 7.808, 12.682], [-5.438, 7.951, 12.77], [-0.832, 7.269, 13.682], [-5.033, 5.713, 13.744], [-0.752, 2.72, 13.768], [-5.079, 10.382, 13.905], [-3.296, 8.314, 14.115], [1.054, 5.317, 14.146], [-7.551, 6.781, 14.162], [-3.308, 3.677, 14.249], [1.542, 3.011, 14.614], [3.107, 6.556, 14.619], [-2.782, 6.051, 14.673], [-1.276, 9.522, 14.751], [-0.411, 6.205, 15.861], [-6.233, 5.696, 15.876], [-1.88, 2.646, 15.887], [-4.748, 9.241, 15.924], [0.176, 3.953, 16.613], [-4.169, 7.008, 16.637], [-4.212, 11.633, 16.614], [0.131, 8.576, 16.69], [1.879, 6.438, 16.859], [-6.775, 7.934, 16.865], [-2.427, 4.884, 16.89], [-2.473, 9.494, 16.927], [2.458, 4.19, 17.674], [-1.867, 7.252, 17.672], [-0.392, 1.618, 17.654], [-4.74, 4.704, 17.681], [-5.274, 7.139, 18.828], [-0.934, 4.067, 18.812], [-3.735, 10.65, 18.825], [0.605, 7.57, 18.843], [1.158, 5.327, 19.514], [-3.189, 8.385, 19.532], [-7.55, 6.93, 19.555], [-3.242, 3.836, 19.525], [-5.801, 4.818, 19.936], [-1.438, 1.776, 19.888], [-5.73, 9.396, 19.963], [-1.399, 6.317, 19.937], [3.46, 5.658, 20.576], [-0.908, 8.714, 20.644], [0.629, 3.046, 20.653], [-3.706, 6.083, 20.64], [-4.239, 8.5, 21.796], [0.102, 5.462, 21.782], [-7.107, 5.937, 21.812], [-2.749, 2.894, 21.783]]}, "structure_relaxed_in_r2scan": {"lattice_angstrom": [[4.336, 6.132, 0.0], [-8.672, 6.132, 0.0], [-4.37, 0.311, 39.205]], "species": ["Pd", "Pd", "Pd", "Pd", "Pd", "Pd", "Pd", "Pd", "Si", "Si", "Si", "Si", "Si", "Ga", "Si", "Si", "Pd", "Pd", "Pd", "Pd", "Pd", "Pd", "Pd", "Pd", "Ga", "Sb", "Sb", "Ga", "Sb", "Sb", "Sb", "Ga", "Ga", "Ga", "Sb", "Ga", "Sb", "Sb", "Ga", "Ga", "Sb", "Sb", "Sb", "Sb", "Ga", "Ga", "Ga", "Sb", "Sb", "Sb", "Ga", "Ga", "Ga", "Sb", "Sb", "Sb", "Ga", "Ga", "Ga", "Sb", "Sb", "Sb", "Ga", "Ga", "Ga", "Sb", "Sb", "Sb", "Ga", "Ga", "Ga", "Sb", "Sb", "Sb", "Ga", "Ga", "Ga", "Ga", "Sb", "Ga", "Sb", "Sb", "Ga", "Sb", "Ga", "Ga", "Ga", "Sb", "Sb", "Sb", "Ga", "Pd", "Pd", "Sb", "Sb", "Ga", "Ga", "Pd", "Pd", "Pd", "Pd", "Pd", "Pd", "Pd", "Pd", "Si", "Si", "Si", "Si", "Si", "Si", "Si", "Si", "Pd", "Pd", "Pd", "Pd", "Pd", "Pd", "Pd", "Pd", "Si", "Si", "Si", "Si", "Si", "Si", "Si", "Si", "Pd", "Pd", "Pd", "Pd", "Pd", "Pd", "Pd", "Pd", "Si", "Si", "Si", "Si", "Si", "Si", "Si", "Si"], "cartesian_positions_angstrom": [[-6.421, 6.491, -16.698], [-2.202, 7.972, -16.587], [2.178, 4.976, -16.611], [-2.126, 3.417, -16.545], [-4.692, 4.375, -16.395], [-0.374, 1.278, -16.398], [-0.399, 5.914, -16.359], [-4.752, 8.982, -16.31], [-2.651, 10.313, -15.67], [1.668, 7.222, -15.606], [0.165, 3.642, -15.589], [-4.191, 6.692, -15.443], [2.499, 3.883, -14.383], [-7.563, 6.441, -14.376], [-1.847, 6.898, -14.27], [-3.397, 3.538, -14.303], [-1.353, 9.275, -13.965], [-1.258, 4.629, -13.871], [-5.503, 7.811, -13.78], [2.943, 6.166, -13.691], [-3.918, 10.226, -13.638], [0.426, 7.255, -13.577], [0.631, 2.677, -13.381], [-3.765, 5.692, -13.192], [0.816, 5.073, -12.428], [-1.764, 2.339, -12.299], [-3.104, 8.211, -12.152], [-4.255, 11.721, -11.714], [-6.652, 7.379, -11.488], [-4.353, 4.767, -10.254], [0.116, 4.69, -9.792], [-2.178, 3.289, -9.79], [-2.097, 9.214, -9.772], [2.092, 2.985, -9.471], [-4.398, 10.574, -9.419], [-4.295, 5.982, -7.768], [-2.171, 1.641, -7.656], [-2.166, 7.64, -7.613], [0.039, 6.184, -7.582], [-0.054, 0.075, -7.489], [-6.464, 7.526, -7.442], [-4.336, 4.599, -5.42], [-4.336, 10.731, -5.42], [0.0, 4.599, -5.42], [-2.168, 9.198, -5.42], [-6.504, 9.198, -5.42], [-2.168, 3.066, -5.42], [-2.168, 7.665, -3.252], [-6.504, 7.665, -3.252], [-2.168, 1.533, -3.252], [-4.336, 6.132, -3.252], [-4.336, 12.264, -3.252], [0.0, 6.132, -3.252], [-4.336, 4.599, -1.084], [-4.336, 10.731, -1.084], [0.0, 4.599, -1.084], [-2.168, 9.198, -1.084], [-6.504, 9.198, -1.084], [-2.168, 3.066, -1.084], [-2.168, 7.665, 1.084], [-6.504, 7.665, 1.084], [-2.168, 1.533, 1.084], [-4.336, 6.132, 1.084], [4.336, 6.132, 1.084], [0.0, 6.132, 1.084], [-4.336, 4.599, 3.252], [-4.336, 10.731, 3.252], [0.0, 4.599, 3.252], [-2.168, 9.198, 3.252], [-6.504, 9.198, 3.252], [-2.168, 3.066, 3.252], [-2.168, 7.665, 5.42], [-6.504, 7.665, 5.42], [-2.168, 1.533, 5.42], [-4.336, 6.132, 5.42], [4.336, 6.132, 5.42], [0.0, 6.132, 5.42], [-2.163, 9.295, 7.485], [-0.0, 4.505, 7.526], [-6.45, 9.215, 7.584], [-4.335, 4.652, 7.614], [-4.319, 10.799, 7.63], [-2.189, 3.023, 7.658], [-2.16, 7.634, 9.49], [-4.449, 6.358, 9.691], [-0.073, 5.986, 9.666], [-8.518, 6.157, 9.859], [-6.575, 7.968, 9.921], [2.036, 7.536, 9.958], [-3.838, 4.567, 11.594], [-1.555, 8.732, 11.79], [1.497, 3.389, 12.042], [3.198, 6.25, 12.048], [-0.793, 4.97, 12.071], [-3.076, 10.992, 12.2], [1.374, 7.788, 12.687], [-5.477, 7.961, 12.799], [-0.843, 7.265, 13.662], [-5.014, 5.72, 13.735], [-0.757, 2.714, 13.715], [-5.056, 10.381, 13.87], [-3.302, 8.304, 14.092], [1.065, 5.325, 14.142], [-7.54, 6.784, 14.14], [-3.294, 3.676, 14.232], [1.527, 3.027, 14.612], [3.121, 6.552, 14.565], [-2.767, 6.042, 14.668], [-1.273, 9.516, 14.717], [-0.423, 6.18, 15.838], [-6.26, 5.681, 15.845], [-1.872, 2.639, 15.841], [-4.761, 9.217, 15.882], [0.178, 3.948, 16.651], [-4.196, 6.969, 16.619], [-4.227, 11.61, 16.629], [0.104, 8.537, 16.679], [1.9, 6.471, 16.845], [-6.764, 7.943, 16.887], [-2.435, 4.868, 16.881], [-2.47, 9.483, 16.906], [2.46, 4.194, 17.672], [-1.889, 7.237, 17.689], [-0.39, 1.62, 17.659], [-4.745, 4.667, 17.692], [-5.32, 7.15, 18.8], [-0.992, 4.08, 18.806], [-3.697, 10.611, 18.81], [0.65, 7.533, 18.82], [1.093, 5.239, 19.466], [-3.237, 8.33, 19.503], [-7.605, 6.846, 19.534], [-3.277, 3.782, 19.528], [-5.757, 4.869, 19.979], [-1.417, 1.804, 19.911], [-5.705, 9.43, 19.984], [-1.352, 6.399, 19.994], [3.399, 5.671, 20.632], [-0.959, 8.757, 20.686], [0.664, 2.985, 20.708], [-3.671, 6.064, 20.672], [-4.23, 8.535, 21.818], [0.126, 5.459, 21.785], [-7.084, 5.955, 21.823], [-2.718, 2.902, 21.79]]}}], "notes_on_the_results": {"notes": ["in 1 of its 4 cells the two crystals have mixed, so the interface isn't abrupt: the barrier there is that of the mixed layer found, and not of the contact's own crystal and face, and the interface energy includes the heat of that reaction, as far as this thin cell and short search let it go", "the search could add or remove atoms at the chemical potentials given, as if from a reservoir, and the interface energy includes what that gained; had the two crystals been their only source, with pure elements left over, the same cells would give 0.92 J/m², or less if those elements reacted in turn", "the calculated gap is 0.2 to 0.4 eV narrower than the measured one"]}, "run_times": ["structure search with the learned potential PET-MAD, 7 runs (145 to 217 atoms): 546 to 1,711 s each on 16 vCPUs (AMD EPYC, Intel Xeon).", "r²SCAN relaxation in our DFT code, 3 runs (145 to 161 atoms): 138 to 289 s each on 16 vCPUs (AMD EPYC, Intel Xeon).", "r²SCAN single point in our DFT code (152 atoms): 650 s on 16 vCPUs (AMD EPYC).", "r²SCAN relaxation in our DFT code (217 atoms): 382 s on 60 vCPUs (AMD EPYC).", "r²SCAN single point in our DFT code, 2 runs (145 to 217 atoms): 137 to 177 s each on 60 vCPUs (AMD EPYC).", "r²SCAN single point in our DFT code (161 atoms): 184 s on 16 vCPUs (AMD EPYC)."]}